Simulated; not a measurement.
{"formula": "Ca3Pd5Ga2", "space_group": "P4/mbm", "property": "Bader charges", "method": {"name": "r²SCAN, with Bader's analysis of the density", "program": "our DFT code", "known_error": "In our tests on over 100 crystals, our DFT code's and VASP's mean charges of an element differed by 0.01 e in the median, and by about 0.3 e at most, in perchlorates, where our DFT code's match a calculation with all the electrons."}, "notes": ["Sites are numbered by element in the order of the structure's list, and are given only where an element's atoms differ by 0.05 e or more.", "A Bader charge is not an oxidation state: in a salt it's usually smaller, and in an alloy it also counts how the atoms share the space.", "Our own script averages the atoms' charges, and gives any maximum of the density on a bond between two like atoms of a non-metal or metalloid to those atoms.", "Electrons between the atoms, as in an electride, count as an atom's unless the density has a maximum there."], "structure": {"cell": {"a": 10.073, "c": 3.792}, "sites": [["Ca", "2a", 0, 0, 0], ["Ca", "4g", 0.175, 0.675, 0], ["Pd", "2c", 0, 0.5, 0.5], ["Pd", "8j", 0.0706, 0.2209, 0.5], ["Ga", "4g", 0.3789, 0.8789, 0]], "relaxed_in": "r²SCAN", "starting_structure": "a calculated one from the Alexandria database"}, "values": {"mean_charges_e": {"Ca": 1.38, "Pd": -0.92, "Ga": 0.23}, "charges_of_unlike_sites_e": {"Pd1": -0.73, "Pd2": -0.97}, "mean_basin_volumes_Å3": {"Ca": 13.6, "Pd": 24.6, "Ga": 14.5}}, "ground_state": {"method": "r²SCAN", "program": "our DFT code", "energy_above_hull_meV_per_atom": 92, "magnetic_order": "none"}, "run_times": {"this_property": ["Our DFT code, r²SCAN single point with Bader charges (20 atoms, 224 k-points): 29 s on 16 vCPUs (Intel Xeon)."]}}